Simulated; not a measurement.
{"formula": "Ca5Ga6O14", "space_group": "Cmc2_1", "property": "point defect", "of": {"defect": "Cl on O's site", "site": ["O", "8b", 0.1608, 0.1494, 0.9096]}, "method": {"name": "HSE06 supercell at one k-point, with the atoms held where r²SCAN left them after a search in PBEsol, and corrected for its size", "program": "VASP 6.6.1, with our DFT code for the band gap and the permittivities, and pydefect 0.10.1 for the correction", "known_error": "Twenty donors' levels were 0.13 eV from measured ones on average, but the eight deeper than 0.1 eV were 0.3 off and the worst 1.2."}, "notes": ["Charges from +1 to −1 were calculated, in a supercell of 100 atoms whose images lie 11.3 Å apart. There, at one mean-value k-point, away from Γ, VASP relaxed ten defect structures with PBEsol, and then, with r²SCAN, the best at each charge that the defect held. A relaxation stops, often at its first step in the second functional, once it is predicted to gain under 4 meV more in the first or 8 meV in the second, and that gain is counted. One that runs out of steps may have up to 50 meV left. The size correction (after Kumagai and Oba) uses a static permittivity of 7.8 to 11.8 by axis. Of three sites it is on the one that is lowest at a charge of +1, by 0.83 and 1.70 eV in PBEsol. Its other charges were started only there, and on another site its levels may differ. Of the nine sites that O has, only three were calculated.", "Only the nearest neighbours are listed, so longer bonds may be left out.", "The remaining notes are on the crystal's structure and ground state.", "The gap in r²SCAN is typically 20 to 30% too narrow, by our tests."], "caution": "Some of these results are doubtful; see the notes after them.", "structure": {"cell": {"a": 11.49, "b": 11.269, "c": 10.473}, "sites": [["Ca", "4a", 0, 0.0268, 0], ["Ca", "8b", 0.1427, 0.316, 0.0452], ["Ca", "8b", 0.1586, 0.3999, 0.4974], ["Ga", "4a", 0, 0.1997, 0.3049], ["Ga", "4a", 0, 0.4997, 0.2799], ["Ga", "8b", 0.1437, 0.1453, 0.7371], ["Ga", "8b", 0.244, 0.097, 0.2687], ["O", "4a", 0, 0.1129, 0.6723], ["O", "4a", 0, 0.2005, 0.1314], ["O", "4a", 0, 0.3534, 0.3672], ["O", "4a", 0, 0.4884, 0.1082], ["O", "8b", 0.1253, 0.1245, 0.3794], ["O", "8b", 0.1263, 0.4342, 0.8665], ["O", "8b", 0.1608, 0.1494, 0.9096], ["O", "8b", 0.2138, 0.2781, 0.6626], ["O", "8b", 0.2346, 0.028, 0.654]], "relaxed_in": "r²SCAN", "starting_structure": "a calculated one from the Materials Project"}, "values": {"host_band_gap_eV": 4.91, "stable_charges": null, "transition_levels": [{"charges": "+1/-1", "above_valence_band_eV": null, "below_conduction_band_eV": null}]}, "ground_state": {"method": "r²SCAN", "program": "our DFT code", "energy_above_hull_meV_per_atom": 2, "magnetic_order": "none"}, "notes_on_the_results": {"notes": ["VASP then ran HSE06 on three of the defect's structures and on the perfect cell, with the atoms held. Those are the states that were stable in r²SCAN or might become so, and the hybrid hasn't tested any other charge. The valence-band top is the perfect cell's highest level, moved by r²SCAN's step from its k-point to the true top, and the gap of 4.9 eV is HSE06's by our DFT code.", "As the Fermi level rises through the gap, the defect's charge seems to go from +1 to −1. (+1/−1) isn't settled: at a charge of 0, the study in r²SCAN, with self-interaction taken out, traps its electron, and the hybrid binds it less than that study does, and by under 0.6 eV if at all, on a structure from that study. Whatever that state's energy, the charges +1 and −1 cross 4.70 eV above the valence-band top and 0.21 eV below the conduction-band bottom, so the donor level is at least that deep. The charge of −1 may not be stable at all, since the state at a charge of 0 may lie lower.", "Counting from the valence-band top, the study from r²SCAN's energies, in the same gap, has (+1/0) at 4.30 eV; (0/−1) unsettled at 4.58 eV. That study's energy at a charge of 0 isn't plain r²SCAN's, whose self-interaction tends to spread a carrier. The trapped electron's energy is taken from its orbital, as calculated in the same structure without that carrier. Not all of that study's levels are settled.", "At a charge of +1, it has 1 Ga at 2.26 Å and 3 Ca at 2.74 to 2.82 Å, where O had 1 Ga at 1.82 Å and 3 Ca at 2.34 to 2.49 Å. At a charge of −1, it has 1 Ga at 2.43 Å and 3 Ca at 2.66 to 2.84 Å, where O had 1 Ga at 1.82 Å and 3 Ca at 2.34 to 2.49 Å, and one O atom has moved 1.7 Å off its site.", "With self-interaction taken out, the study in r²SCAN traps an electron 0.61 eV from the conduction-band bottom, at a charge of 0. Methods can differ by half an eV or more on such a carrier, even on one structure.", "At a charge of −1 the extra electrons spread widely from each of the search's usual starting structures that settled in PBEsol, whose conduction band lies too low. So three distorted starting structures were relaxed again at a k-point where that band lies 0.70 eV higher. The lowest structure that kept those electrons localised was relaxed in r²SCAN at the usual k-point, and kept them there too.", "These further numbers aren't settled. A state at a charge of 0 isn't counted, since a carrier is bound less than in r²SCAN with its self-interaction taken out. If it is counted, then by HSE06's own states, at +1, 0 and −1, (+1/0) lies 0.11 eV inside the conduction band.", "HSE06 often makes so wide a gap too narrow, by a few tenths of an eV or, in the widest, by over 2 eV, so levels may lie further from one edge or both than is given, and one just inside the true gap may be missed."]}, "run_times": {"this_property": ["Our DFT code, r²SCAN single point (50 atoms, 16 k-points): 30 s on 4 vCPUs (AMD EPYC).", "Our DFT code, HSE06 single point with band energies (50 atoms, 8 k-points, bands at 1 k-point): 5.7 min on 16 vCPUs (AMD EPYC).", "Our DFT code, r²SCAN single point with band energies (50 atoms, 32 k-points, bands at 4 k-points): 14 s on 16 vCPUs (AMD EPYC).", "Our DFT code, r²SCAN DFPT Γ-point phonons, permittivity and Born charges with their ground state (50 atoms, 16 k-points, further k-points of its own for the field's response): 5.0 min on 16 vCPUs (AMD EPYC).", "pydefect, finite-size charge corrections, 15 runs: 2 to 3 s each on 4 vCPUs, summing to 36 s.", "Its runs, timed or not, include those on the perfect crystal, and the semilocal search for the defect's structures."]}}